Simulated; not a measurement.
{"formula": "Sc3Fe2Ge3", "space_group": "Cmcm", "property": "relaxed structure and formation energy", "method": {"name": "r²SCAN", "program": "dft", "known_error": "On magnetic metals in our tests, it missed measured formation enthalpies by 0.08 eV per atom and volumes by 2% on average. Its competing phases and elements may have used any of our builds. Put on one zero, their energies agreed within 0.13 meV per atom in nine of ten, but about one magnetic run in fifty ended in another state."}, "notes": ["A learned potential took the relaxation's first steps, and DFT finished it. No distortion of lower symmetry was looked for, except any that an order of spins or orbitals brings, so the crystal may be unstable against one.", "The hull is built from a list of measured and predicted phases of these elements, in the same method. Most of those were relaxed by a learned potential and then loosely by DFT, which in a few left the potential's cell as it was.", "In our tests the cohesive energies of 22 transition metals missed by 0.4 eV per atom on average, and a compound carries its elements' errors in proportion.", "The states at the Fermi level are averaged over about 0.1 eV.", "A label such as Sc1 counts that element's sites, in the structure's order.", "The formation energy is relative to hcp Sc (ferromagnetic in r²SCAN, unlike the real metal; the moments lower that metal by about 40 meV per Sc atom), ferromagnetic bcc Fe and diamond Ge.", "Our list of phases has no other structure of this formula, so none was compared.", "r²SCAN puts the magnetic metals Cr, Fe and Co too low in energy beside many of their compounds, so one that has been made can seem unstable, most of all where that element is among its competing phases. In our tests, the formation energies of CoSb, Co₂P, Zr₂Co, HfCo₂, FeGe, FeSi and Cr₃Si lay about 0.1 to 0.2 eV per atom above measured ones, but those of Pt's alloys with Cr or Fe (CrPt₃, FePt, FePt₃ and Fe₃Pt) lay about as far below.", "r²SCAN can give a metal moments that are too large, or that the real one lacks, and can choose the wrong order."], "values": {"formation_energy_eV_per_atom": -0.618, "energy_above_hull_meV_per_atom": 53, "cohesive_energy_eV_per_atom": 4.75, "band_gap_eV": 0.0, "states_at_fermi_level_per_eV_per_atom": 0.42, "unenhanced_sommerfeld_coefficient_mJ_per_K2_per_mol_of_atoms": 1.0, "density_g_per_cm3": 5.65, "volume_Å3_per_atom": 17.08, "magnetic_order": "antiferromagnetic", "kind_of_order_is_decided_in_this_method": true, "net_moment_μB_per_formula_unit": 0.0, "dimensions_of_bonding": 3, "is_polar": false, "nearest_neighbours_Å": {"Fe–Ge": 2.36, "Sc–Ge": 2.77}, "neighbours": {"Sc1": "5 Ge (2 at 2.77, 2 at 2.85 and 1 at 3.08 Å), 4 Fe at 3.08 Å and 6 Sc (2 at 3.37 and 4 at 3.54 Å)", "Sc2": "7 Ge at 2.82 to 3.28 Å, 4 Fe (2 at 2.88, 1 at 3.02 and 1 at 3.10 Å) and 5 Sc at 3.37 to 3.64 Å", "Fe": "4 Ge (2 at 2.36, 1 at 2.43 and 1 at 2.51 Å), 6 Sc at 2.88 to 3.10 Å and 2 Fe at 3.10 Å", "Ge1": "2 Fe at 2.51 Å (121° apart) and 7 Sc (4 at 2.82, 2 at 2.85 and 1 at 3.08 Å)", "Ge2": "3 Fe (2 at 2.36 and 1 at 2.43 Å), 1 Ge at 2.56 Å and 5 Sc (1 at 2.77, 2 at 2.91 and 2 at 2.96 Å)"}, "lowest_mixture_of_other_formulas": [{"formula": "ScGe", "space_group": "Cmcm", "share_of_atoms": 0.75, "formation_energy_eV_per_atom": -0.895, "structure_is_from": "the Materials Project"}, {"formula": "Fe", "share_of_atoms": 0.25}], "energy_above_that_mixture_meV_per_atom": 53}, "structure": {"cell": {"a": 4.01, "b": 10.223, "c": 13.331}, "sites": [["Sc", "4c", 0, 0.1424, 0.25], ["Sc", "8f", 0, 0.4195, 0.1136], ["Fe", "8f", 0, 0.2797, 0.5856], ["Ge", "4c", 0, 0.8408, 0.25], ["Ge", "8f", 0, 0.112, 0.0432]], "relaxed_in": "r²SCAN", "before_relaxation": {"source": "a calculated one from the Open Quantum Materials Database", "space_group": "Cmcm", "cell": {"a": 4.018, "b": 10.112, "c": 13.11}, "sites": [["Sc", "4c", 0, 0.1434, 0.25], ["Sc", "8f", 0, 0.4182, 0.1115], ["Fe", "8f", 0, 0.2841, 0.5838], ["Ge", "4c", 0, 0.8358, 0.25], ["Ge", "8f", 0, 0.1165, 0.0434]]}}, "notes_on_the_results": {"notes": ["The relaxed crystal is itself among the listed phases, one built by analogy."]}, "run_times": {"relaxation_and_ground_state": ["The learned potential PET-OMat, first guess at the structure, which DFT may not use (16 atoms): 10 s on 4 vCPUs (AMD EPYC).", "r²SCAN single point, 2 runs (16 atoms): 18 s (160 k-points, light settings) and 22 s (40 k-points, spin-polarised) on 4 vCPUs (AMD EPYC).", "r²SCAN single point, 25 runs (spin-polarised): from 11 s (16 atoms, 160 k-points, light settings) to 87 s (32 atoms, 192 k-points) on 16 vCPUs (AMD EPYC), summing to 15 min.", "r²SCAN relaxation, 9 runs: from 14 s (16 atoms, 180 k-points, 2 steps) to 3.2 min (32 atoms, 192 k-points, spin-polarised, 7 steps) on 16 vCPUs (AMD EPYC), summing to 8.7 min.", "r²SCAN single point with band energies (16 atoms, 384 k-points, bands at 169 k-points, spin-polarised): 90 s on 16 vCPUs (AMD EPYC).", "Together these used 6.7 vCPU-hours."]}}